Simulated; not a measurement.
{"material": "amorphous SiO₂/largely crystalline HfO₂ with an oxide layer of 75% Rb and 25% Ti", "family": "dipole layers between amorphous silica and largely crystalline hafnia", "design": {"dopant": "Ti", "codopant": "Rb", "share": 75}, "added_cations_1e14_per_cm2": {"Rb": 5.44, "Ti": 1.81}, "method": "Learned potentials made this structure. NEP89 quenched the two films, and PET-MAD relaxed them, and then, with every mass set to 25 u, melted the middle of the stack at 5000 K, held it at 3200 K for 4.5 ps, cooled it to 1400 K in 9 ps and then to 100 K, and relaxed it. r²SCAN at 500 eV (PAW, Γ point, dipole correction) then relaxed it for up to 12 steps, towards 0.12 eV/Å. Atoms tagged 0 stayed where the potentials put them, and those tagged 2 moved as one body. The undoped stacks' and crystalline oxides' values were calculated beforehand in the DFT code, with the same PAW files. A threshold shift is the vacuum step of a blank, which is the same stack with a layer of HfO₂, less this stack's.", "check_against_measurements": "This method missed its check: for six elements, differences between mean shifts were 0.32 V off, where 0.25 was allowed and predicting no change gives 0.44. That supports a large change's direction, and not its size. The other quantities are unchecked. No measured shift was compared for Rb. Measured with Ti alone, in other stacks: about +0.25 V for 1 nm of its oxide (Maeng et al., Applied Physics Letters 96, 082905, 2010).", "limits": "There is no silicon channel, gate metal or fixed charge, and the layer was put at the interface by hand. The potentials have no explicit long-range electrostatics. PET-MAD's energies favour large dipoles more than r²SCAN's do, so it probably exaggerates differences between layers. The slab's free faces can set its gap. The melt's height is fixed by an assumed volume for each oxide, which the added thickness mostly repeats.", "note": "This is one small glass. Its step scatters from glass to glass by 0.6 to 1.2 V, depending on the layer, so only the mean of many is a prediction. A state's shares are as the DFT code divides it among the atoms, and another division would give other shares.", "zero_of_the_shifts": "The blank only adds HfO₂ to HfO₂, which should shift nothing, yet its vacuum step lies 0.26 ± 0.05 V from that of the stack with no layer, for an unknown cause. So the zero of these shifts is unsure by about that much, and those from the blank were mostly more negative than the measured ones.", "threshold_shift_of_all_cells_V": {"mean": -1.564, "standard_error": 0.106, "cells": 126, "mean_from_the_stack_with_no_layer": -1.302}, "r2SCAN": {"vacuum_step_hafnia_less_silica_eV": -0.025, "slab_gap_eV": 3.56, "highest_filled_state_shares": {"O": 0.95, "Si": 0.02, "Hf": 0.02, "Rb": 0.01, "Ti": 0.01}, "lowest_empty_state_shares": {"O": 0.63, "Si": 0.33, "Hf": 0.0, "Rb": 0.03, "Ti": 0.01}, "threshold_shift_V": -1.524, "largest_force_left_eV_per_angstrom": 0.084, "dopants": {"Rb": {"effective_coordination_number": 4.44, "oxygen_bond_angstrom": 2.85, "share_of_its_oxygens_on_Si": 0.52, "share_of_its_oxygens_on_Hf": 0.43}, "Ti": {"effective_coordination_number": 4.62, "oxygen_bond_angstrom": 1.893, "share_of_its_oxygens_on_Si": 0.33, "share_of_its_oxygens_on_Hf": 0.56}}, "Si_O_Si_bridges": 45, "oxygens_on_one_Si": 6, "O_O_bonds": 0}, "structure_from_the_learned_potentials": {"cell_angstrom": [10.5, 10.5, 30.0], "elements": "O O Si O O O O O O O Si O O O Si Si O O Si Si O O Si Si O O Si O Si Si O Si Si Si Si Si O Si Si O Si O Si O O O O O Si O O O O O O Si O O O O O O O Si O O Si O O O O O Hf O O Hf O O O O O Hf Hf Hf O Hf O O O O Hf O O O Hf O O Hf Hf O O O O O O O Hf O O O Hf Hf Hf O O O O O O O O Hf O O O Hf Hf Hf O Hf O Hf O O Hf O O O O Hf Hf Hf O O O Rb Ti Rb O Ti O Rb O O O Rb Rb O Rb", "tags": "010111010010110100001001011111000111000000000101000011110111110111111000211212212211112222212211112211211212211121122121221121121222211211221221111111111111111", "positions_angstrom": [[8.918, 8.432, 8.674], [3.174, 10.12, 12.673], [9.775, 1.052, 7.44], [7.996, 10.144, 10.443], [0.996, 8.43, 12.81], [5.594, 0.174, 11.389], [4.837, 8.443, 8.272], [8.449, 4.534, 11.676], [6.283, 1.078, 8.888], [0.777, 1.049, 6.853], [8.247, 5.648, 12.851], [5.702, 6.305, 5.843], [0.288, 9.973, 10.528], [4.717, 6.566, 10.196], [7.134, 6.383, 6.716], [1.754, 9.727, 13.55], [3.78, 4.45, 5.589], [2.109, 9.531, 5.728], [1.842, 8.138, 6.569], [5.511, 2.351, 8.242], [5.613, 6.76, 14.542], [2.535, 3.349, 7.542], [4.111, 5.93, 6.239], [7.581, 3.791, 10.548], [6.579, 3.515, 8.019], [9.418, 7.996, 11.184], [0.469, 1.104, 10.285], [4.531, 5.513, 12.405], [9.894, 8.058, 12.792], [9.312, 9.199, 10.131], [4.159, 5.885, 7.863], [8.142, 3.76, 7.741], [2.794, 3.078, 9.111], [0.43, 2.112, 13.132], [4.552, 5.064, 10.823], [8.308, 3.253, 14.686], [8.94, 2.442, 7.141], [2.239, 0.499, 6.426], [9.228, 8.556, 7.083], [8.087, 7.658, 6.314], [5.133, 6.892, 8.706], [8.111, 5.044, 6.716], [3.501, 2.99, 6.278], [4.367, 2.756, 9.311], [4.866, 2.257, 6.768], [0.031, 2.046, 11.496], [2.849, 6.98, 5.92], [6.025, 4.361, 10.559], [3.508, 9.333, 8.601], [3.264, 0.193, 7.707], [6.653, 6.576, 8.258], [2.259, 8.384, 8.138], [9.016, 8.894, 13.762], [1.556, 3.129, 13.525], [0.784, 0.546, 13.421], [4.316, 9.613, 11.656], [0.204, 7.961, 6.626], [3.094, 4.413, 10.23], [7.401, 2.199, 10.875], [7.007, 6.584, 12.381], [9.658, 6.41, 13.07], [2.065, 9.405, 15.045], [8.663, 4.085, 9.252], [6.811, 0.741, 10.412], [3.577, 9.548, 10.192], [7.868, 4.791, 14.17], [5.487, 6.806, 12.948], [1.793, 1.948, 9.681], [9.489, 2.562, 13.819], [9.102, 10.183, 6.831], [2.8, 1.732, 5.495], [9.939, 0.973, 9.06], [10.26, 7.973, 24.078], [4.93, 10.378, 20.853], [8.549, 10.344, 20.82], [6.76, 2.725, 24.08], [1.5, 5.119, 20.875], [1.513, 4.018, 24.452], [3.26, 1.25, 22.691], [6.748, 5.41, 19.058], [10.258, 9.224, 22.494], [3.26, 2.724, 24.078], [4.944, 1.223, 18.918], [10.194, 8.955, 20.303], [6.883, 2.594, 18.671], [8.673, 6.258, 18.823], [8.51, 1.579, 24.505], [3.26, 6.5, 22.693], [6.761, 6.5, 22.692], [8.508, 9.268, 24.452], [8.51, 5.387, 22.98], [8.274, 7.91, 19.998], [10.261, 6.502, 22.689], [1.509, 1.577, 24.503], [1.51, 1.164, 19.3], [6.027, 4.264, 16.414], [5.161, 7.897, 20.23], [10.238, 3.707, 20.369], [3.26, 7.974, 24.08], [5.009, 1.578, 24.504], [1.533, 10.361, 20.846], [1.47, 7.876, 20.721], [10.259, 1.251, 22.692], [1.504, 2.586, 20.736], [8.108, 6.46, 16.933], [5.01, 6.828, 24.504], [4.809, 6.296, 19.03], [6.759, 9.223, 22.496], [10.259, 3.975, 22.498], [5.389, 6.84, 17.237], [6.727, 9.184, 20.433], [8.559, 1.154, 19.003], [6.761, 7.972, 24.079], [4.92, 5.114, 20.835], [6.972, 2.32, 14.71], [5.006, 4.018, 24.453], [8.506, 4.02, 24.454], [3.109, 7.593, 18.819], [6.76, 1.25, 22.693], [5.046, 2.637, 20.415], [8.512, 6.827, 24.505], [5.01, 0.137, 22.98], [10.318, 10.329, 18.866], [3.134, 5.079, 18.846], [3.26, 3.974, 22.495], [3.261, 3.705, 20.364], [6.797, 3.844, 20.343], [1.508, 0.138, 22.977], [8.505, 2.608, 20.539], [5.01, 5.388, 22.98], [5.009, 9.268, 24.453], [8.508, 0.139, 22.979], [6.759, 3.973, 22.497], [10.38, 5.05, 18.802], [3.275, 9.018, 20.338], [1.508, 9.268, 24.451], [6.677, 10.463, 18.958], [8.612, 5.136, 20.781], [3.26, 9.222, 22.495], [10.26, 2.724, 24.08], [1.501, 6.421, 19.327], [1.509, 5.388, 22.98], [1.508, 6.827, 24.505], [10.366, 2.313, 18.789], [5.294, 1.431, 16.943], [0.785, 3.764, 16.334], [6.493, 5.92, 16.12], [10.06, 9.127, 16.258], [8.622, 3.456, 16.24], [6.913, 2.376, 16.701], [3.103, 2.354, 18.769], [4.189, 3.054, 14.34], [3.246, 10.372, 18.84], [4.958, 8.253, 12.327], [8.145, 1.025, 17.056], [6.898, 10.2, 14.124], [0.577, 5.401, 10.911], [10.395, 7.559, 18.739], [4.194, 9.095, 16.381]]}, "structure_after_r2SCAN": {"cell_angstrom": [10.5, 10.5, 30.0], "elements": "O O Si O O O O O O O Si O O O Si Si O O Si Si O O Si Si O O Si O Si Si O Si Si Si Si Si O Si Si O Si O Si O O O O O Si O O O O O O Si O O O O O O O Si O O Si O O O O O Hf O O Hf O O O O O Hf Hf Hf O Hf O O O O Hf O O O Hf O O Hf Hf O O O O O O O Hf O O O Hf Hf Hf O O O O O O O O Hf O O O Hf Hf Hf O Hf O Hf O O Hf O O O O Hf Hf Hf O O O Rb Ti Rb O Ti O Rb O O O Rb Rb O Rb", "tags": "010111010010110100001001011111000111000000000101000011110111110111111000211212212211112222212211112211211212211121122121221121121222211211221221111111111111111", "positions_angstrom": [[8.918, 8.432, 8.674], [3.06, 10.115, 12.656], [9.775, 1.052, 7.44], [7.963, 10.161, 10.421], [0.852, 8.42, 12.885], [5.54, 0.178, 11.391], [4.837, 8.443, 8.272], [8.45, 4.606, 11.662], [6.283, 1.078, 8.888], [0.777, 1.049, 6.853], [8.109, 5.632, 12.878], [5.702, 6.305, 5.843], [0.248, 9.979, 10.555], [4.72, 6.573, 10.195], [7.134, 6.383, 6.716], [1.63, 9.752, 13.55], [3.78, 4.45, 5.589], [2.109, 9.531, 5.728], [1.842, 8.138, 6.569], [5.511, 2.351, 8.242], [5.413, 6.764, 14.546], [2.535, 3.349, 7.542], [4.111, 5.93, 6.239], [7.596, 3.814, 10.553], [6.579, 3.515, 8.019], [9.324, 8.007, 11.21], [0.449, 1.114, 10.296], [4.405, 5.514, 12.38], [9.721, 8.121, 12.822], [9.274, 9.203, 10.144], [4.159, 5.885, 7.863], [8.142, 3.76, 7.741], [2.794, 3.078, 9.111], [0.221, 2.109, 13.124], [4.546, 5.064, 10.803], [8.051, 3.131, 14.65], [8.94, 2.442, 7.141], [2.239, 0.499, 6.426], [9.228, 8.556, 7.083], [8.087, 7.658, 6.314], [5.133, 6.892, 8.706], [8.111, 5.044, 6.716], [3.501, 2.99, 6.278], [4.367, 2.756, 9.311], [4.866, 2.257, 6.768], [-0.054, 2.075, 11.468], [2.849, 6.98, 5.92], [6.024, 4.379, 10.562], [3.508, 9.333, 8.601], [3.264, 0.193, 7.707], [6.653, 6.576, 8.258], [2.259, 8.384, 8.138], [8.871, 9.063, 13.715], [1.279, 3.189, 13.572], [0.682, 0.568, 13.359], [4.246, 9.632, 11.664], [0.204, 7.961, 6.626], [3.089, 4.413, 10.209], [7.37, 2.223, 10.891], [6.87, 6.566, 12.405], [9.431, 6.505, 13.226], [1.929, 9.501, 15.06], [8.663, 4.085, 9.252], [6.781, 0.759, 10.434], [3.537, 9.552, 10.188], [7.679, 4.674, 14.107], [5.352, 6.801, 12.952], [1.799, 1.938, 9.705], [9.254, 2.456, 13.783], [9.102, 10.183, 6.831], [2.8, 1.732, 5.495], [9.939, 0.973, 9.06], [9.864, 7.808, 24.072], [4.538, 10.234, 20.846], [8.155, 10.204, 20.805], [6.363, 2.56, 24.074], [1.109, 4.954, 20.866], [1.116, 3.854, 24.446], [2.864, 1.085, 22.685], [6.355, 5.284, 19.051], [9.862, 9.06, 22.488], [2.864, 2.559, 24.072], [4.549, 1.089, 18.866], [9.805, 8.813, 20.303], [6.595, 2.512, 18.618], [8.288, 6.131, 18.843], [8.114, 1.414, 24.499], [2.864, 6.336, 22.687], [6.365, 6.335, 22.686], [8.112, 9.103, 24.446], [8.114, 5.223, 22.974], [7.875, 7.779, 19.995], [9.864, 6.338, 22.683], [1.112, 1.412, 24.497], [1.12, 1.02, 19.304], [5.73, 4.133, 16.314], [4.788, 7.766, 20.189], [9.85, 3.56, 20.371], [2.864, 7.809, 24.074], [4.613, 1.413, 24.498], [1.144, 10.198, 20.828], [1.077, 7.719, 20.731], [9.863, 1.086, 22.686], [1.12, 2.423, 20.736], [7.724, 6.387, 16.948], [4.614, 6.663, 24.498], [4.409, 6.145, 19.041], [6.363, 9.058, 22.49], [9.863, 3.81, 22.492], [4.93, 6.633, 17.21], [6.331, 9.063, 20.431], [8.179, 1.017, 19.014], [6.365, 7.808, 24.073], [4.522, 4.959, 20.821], [6.721, 2.198, 14.656], [4.609, 3.854, 24.447], [8.11, 3.855, 24.448], [2.714, 7.456, 18.825], [6.364, 1.086, 22.687], [4.68, 2.5, 20.336], [8.116, 6.662, 24.499], [4.614, -0.027, 22.974], [9.931, 10.188, 18.864], [2.737, 4.932, 18.841], [2.863, 3.809, 22.489], [2.867, 3.556, 20.352], [6.42, 3.708, 20.328], [1.112, -0.027, 22.971], [8.116, 2.454, 20.559], [4.613, 5.223, 22.974], [4.613, 9.103, 24.447], [8.112, -0.026, 22.974], [6.363, 3.808, 22.491], [9.983, 4.914, 18.807], [2.889, 8.877, 20.335], [1.112, 9.104, 24.445], [6.282, 10.348, 18.944], [8.22, 4.991, 20.766], [2.864, 9.058, 22.489], [9.864, 2.559, 24.074], [1.107, 6.284, 19.342], [1.113, 5.224, 22.974], [1.112, 6.663, 24.499], [9.976, 2.175, 18.797], [4.967, 1.343, 16.912], [0.525, 3.574, 16.437], [6.142, 5.819, 16.146], [9.874, 9.054, 16.265], [8.35, 3.316, 16.21], [6.634, 2.259, 16.688], [2.697, 2.221, 18.741], [3.944, 2.817, 14.422], [2.876, 10.234, 18.826], [4.845, 8.255, 12.334], [7.805, 0.868, 17.037], [6.64, 10.012, 14.406], [1.088, 5.362, 11.935], [10.006, 7.426, 18.743], [3.954, 8.99, 16.466]]}, "run_times": ["melt and quench of 2 cells with the learned potential PET-MAD, 64 runs (159 atoms): 2,963 to 5,869 s each on 4 vCPUs (AMD EPYC, Intel Xeon).", "r²SCAN relaxation, 126 runs (159 atoms): 98 to 1,283 s each on 16 vCPUs (AMD EPYC, Intel Xeon).", "HSE06 single point, 4 runs (159 atoms): 597 to 708 s each on 16 vCPUs (AMD EPYC)."]}